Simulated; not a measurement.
{"formula": "AgNi2Se3", "space_group": "P-3m1", "property": "magnetic ground state among collinear orders", "method": {"name": "r²SCAN", "program": "dft", "known_error": "On metals of V to Ni other than oxides and halides in our tests, it told rightly whether a magnet has a net moment or is an antiferromagnet in 82 of 96, made strong magnets' net moments 14% too large on average, and gave moments to 13 of 22 that have no magnetic order. Its competing phases and elements may have used any of our builds. Put on one zero, their energies agreed within 0.13 meV per atom in nine of ten, but about one magnetic run in fifty ended in another state."}, "notes": ["r²SCAN puts Cu's and Ag's filled d levels too high, so such a compound's gap is typically 0.6 to 1.1 eV too narrow, and can close."], "structure": {"cell": {"a": 7.013, "c": 5.178}, "sites": [["Ag", "2d", "1/3", "2/3", 0.3479], ["Ni", "1a", 0, 0, 0], ["Ni", "3e", 0.5, 0, 0], ["Se", "6i", 0.1739, 0.8261, 0.7733]], "relaxed_in": "r²SCAN", "starting_structure": "a calculated one from the Alexandria database"}, "values": {"magnetic_order": "none", "kind_of_order_is_decided_in_this_method": true, "net_moment_μB_per_formula_unit": 0.0}, "ground_state": {"method": "r²SCAN", "program": "dft", "energy_above_hull_meV_per_atom": 27}, "notes_on_the_results": {"notes": ["No lower state came from starting with parallel or opposed spins."]}}